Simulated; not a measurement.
{"series": "A molecule breaks one of a surface atom's bonds (the etchant: H₂O; the proton's relay: H₂O; the surface: Si₀.₅Ge₀.₅(100)-(2×1), with one H on each dimer atom; the site: 3; the atom's end groups: (OH); the atom's bonds to the solid: 3; the kind of bond: one to the solid)", "what_changes": "the bond", "about": "These values are gathered from the members' own records, and the series may have further members that aren't given here. A pair of members is compared in the methods that have both. The methods disagree on it if two put it in opposite orders, each by more than any stated margin, and it's otherwise too close to tell if one is within that margin. Signs are counted likewise. A percentage is null where the mean size is within the margin. Agreement between methods doesn't show that they're right.", "quantities": [{"quantity": "the barrier from the lowest earlier minimum on the surface to the saddle, in eV", "methods_and_checks": ["Plane-wave PAW DFT on slabs in VASP 6.6.1, with no zero-point terms. A learned potential proposed the structures, r²SCAN+rVV10 converged them, and any other method is a single point on those. Where 17 saddles from the same search were set against experiments, mostly for small molecules on silicon and metals, r²SCAN+rVV10's energy from the gas was off by 0.38 eV on average (70% of their mean size), and too low in 16. Against seven measured activation energies of eliminations from silanes, halodisilanes and germanes in the gas, r²SCAN+rVV10 with zero-point terms was off by 0.18 eV on average (8%), and missed our mark on the changes between like reactions (0.28 eV off, or about 100% of their mean size). On those molecules ωB97M-V (7%) and CCSD(T) (5%) met our marks. The highest step of one atom's removal didn't predict the measured activation energies of eight whole etches of Si and SiO₂, and missed our mark. Three of those, all by halogens or their atoms, had a stage for which no path to a stable product was found, and the other five were off by 0.8 eV on average (about 80%). These checks, and any counts of repeated searches, are from calculations in our DFT code, another code. The quickest 26 of 28 steps that were searched afresh in both codes had the same sort of outcome, though in one a search found only a part of the path. Their r²SCAN+rVV10 barriers and other energies differed by a mean 0.018 eV (under 2%), and by at most 0.05 eV but for two reaction energies (0.13 and 0.28 eV), whose searches probably found different products. The other 2 weren't compared. RPBE has no dispersion term, so can put a state that dispersion binds, as it does a large adsorbed molecule, far too high. The methods' agreement is therefore also counted without it. A value “on a cluster” is a hybrid's on the slab, corrected to the named method on a cluster that is cut from it, and so isn't independent of that hybrid's."], "members": [{"member": "to *Si (a back bond)", "note": "Its own record lists a doubt.", "r²SCAN+rVV10": 2.06, "HSE06-D3(BJ)": 2.2, "rev-vdW-DF2": 1.94, "RPBE": 2.09, "ωB97M-V on a cluster": 2.34}, {"member": "to *SiH (a dimer bond)", "note": "Its own record lists a doubt. Its saddle is very loose, or another motion's.", "r²SCAN+rVV10": 1.59, "HSE06-D3(BJ)": 1.57, "rev-vdW-DF2": 1.46, "RPBE": 1.53, "ωB97M-V on a cluster": 1.63}], "agreement": {"margin": 0.03, "all methods but RPBE and ωB97M-V on a cluster": {"on_each_member's_sign": {"agree": 2, "disagree": 0}, "on_each_pair's_order": {"agree": 1, "disagree": 0}}, "all methods": {"on_each_member's_sign": {"agree": 2, "disagree": 0}, "on_each_pair's_order": {"agree": 1, "disagree": 0}}, "HSE06-D3(BJ) against r²SCAN+rVV10": {"on_each_member's_sign": {"agree": 2, "disagree": 0}, "on_each_pair's_order": {"agree": 1, "disagree": 0}, "mean_difference": 0.06, "mean_absolute_difference_as_percent_of_the_mean_size": 4.4, "mean_absolute_difference_in_changes_between_members_as_percent_of_their_mean_size": 34.0}, "rev-vdW-DF2 against r²SCAN+rVV10": {"on_each_member's_sign": {"agree": 2, "disagree": 0}, "on_each_pair's_order": {"agree": 1, "disagree": 0}, "mean_difference": -0.125, "mean_absolute_difference_as_percent_of_the_mean_size": 6.8, "mean_absolute_difference_in_changes_between_members_as_percent_of_their_mean_size": 2.1}, "RPBE against r²SCAN+rVV10": {"on_each_member's_sign": {"agree": 2, "disagree": 0}, "on_each_pair's_order": {"agree": 1, "disagree": 0}, "mean_difference": -0.015, "mean_absolute_difference_as_percent_of_the_mean_size": 2.5, "mean_absolute_difference_in_changes_between_members_as_percent_of_their_mean_size": 19.1}, "ωB97M-V on a cluster against r²SCAN+rVV10": {"on_each_member's_sign": {"agree": 2, "disagree": 0}, "on_each_pair's_order": {"agree": 1, "disagree": 0}, "mean_difference": 0.16, "mean_absolute_difference_as_percent_of_the_mean_size": 8.8, "mean_absolute_difference_in_changes_between_members_as_percent_of_their_mean_size": 51.1}}}, {"quantity": "the largest rise on the whole way from the reactants to the products, any desorption included, in eV", "methods_and_checks": ["Plane-wave PAW DFT on slabs in VASP 6.6.1, with no zero-point terms. A learned potential proposed the structures, r²SCAN+rVV10 converged them, and any other method is a single point on those. Where 17 saddles from the same search were set against experiments, mostly for small molecules on silicon and metals, r²SCAN+rVV10's energy from the gas was off by 0.38 eV on average (70% of their mean size), and too low in 16. Against seven measured activation energies of eliminations from silanes, halodisilanes and germanes in the gas, r²SCAN+rVV10 with zero-point terms was off by 0.18 eV on average (8%), and missed our mark on the changes between like reactions (0.28 eV off, or about 100% of their mean size). On those molecules ωB97M-V (7%) and CCSD(T) (5%) met our marks. The highest step of one atom's removal didn't predict the measured activation energies of eight whole etches of Si and SiO₂, and missed our mark. Three of those, all by halogens or their atoms, had a stage for which no path to a stable product was found, and the other five were off by 0.8 eV on average (about 80%). These checks, and any counts of repeated searches, are from calculations in our DFT code, another code. The quickest 26 of 28 steps that were searched afresh in both codes had the same sort of outcome, though in one a search found only a part of the path. Their r²SCAN+rVV10 barriers and other energies differed by a mean 0.018 eV (under 2%), and by at most 0.05 eV but for two reaction energies (0.13 and 0.28 eV), whose searches probably found different products. The other 2 weren't compared. RPBE has no dispersion term, so can put a state that dispersion binds, as it does a large adsorbed molecule, far too high. The methods' agreement is therefore also counted without it. A value “on a cluster” is a hybrid's on the slab, corrected to the named method on a cluster that is cut from it, and so isn't independent of that hybrid's."], "members": [{"member": "to *Si (a back bond)", "note": "Its own record lists a doubt.", "r²SCAN+rVV10": 2.06, "HSE06-D3(BJ)": 2.2, "rev-vdW-DF2": 1.94, "RPBE": 2.09, "ωB97M-V on a cluster": 2.34}, {"member": "to *SiH (a dimer bond)", "note": "Its own record lists a doubt. Its saddle is very loose, or another motion's.", "r²SCAN+rVV10": 1.59, "HSE06-D3(BJ)": 1.57, "rev-vdW-DF2": 1.46, "RPBE": 1.53, "ωB97M-V on a cluster": 1.63}], "agreement": {"margin": 0.03, "all methods but RPBE and ωB97M-V on a cluster": {"on_each_member's_sign": {"agree": 2, "disagree": 0}, "on_each_pair's_order": {"agree": 1, "disagree": 0}}, "all methods": {"on_each_member's_sign": {"agree": 2, "disagree": 0}, "on_each_pair's_order": {"agree": 1, "disagree": 0}}, "HSE06-D3(BJ) against r²SCAN+rVV10": {"on_each_member's_sign": {"agree": 2, "disagree": 0}, "on_each_pair's_order": {"agree": 1, "disagree": 0}, "mean_difference": 0.06, "mean_absolute_difference_as_percent_of_the_mean_size": 4.4, "mean_absolute_difference_in_changes_between_members_as_percent_of_their_mean_size": 34.0}, "rev-vdW-DF2 against r²SCAN+rVV10": {"on_each_member's_sign": {"agree": 2, "disagree": 0}, "on_each_pair's_order": {"agree": 1, "disagree": 0}, "mean_difference": -0.125, "mean_absolute_difference_as_percent_of_the_mean_size": 6.8, "mean_absolute_difference_in_changes_between_members_as_percent_of_their_mean_size": 2.1}, "RPBE against r²SCAN+rVV10": {"on_each_member's_sign": {"agree": 2, "disagree": 0}, "on_each_pair's_order": {"agree": 1, "disagree": 0}, "mean_difference": -0.015, "mean_absolute_difference_as_percent_of_the_mean_size": 2.5, "mean_absolute_difference_in_changes_between_members_as_percent_of_their_mean_size": 19.1}, "ωB97M-V on a cluster against r²SCAN+rVV10": {"on_each_member's_sign": {"agree": 2, "disagree": 0}, "on_each_pair's_order": {"agree": 1, "disagree": 0}, "mean_difference": 0.16, "mean_absolute_difference_as_percent_of_the_mean_size": 8.8, "mean_absolute_difference_in_changes_between_members_as_percent_of_their_mean_size": 51.1}}}, {"quantity": "the saddle's energy from the gas, in eV", "methods_and_checks": ["Plane-wave PAW DFT on slabs in VASP 6.6.1, with no zero-point terms. A learned potential proposed the structures, r²SCAN+rVV10 converged them, and any other method is a single point on those. Where 17 saddles from the same search were set against experiments, mostly for small molecules on silicon and metals, r²SCAN+rVV10's energy from the gas was off by 0.38 eV on average (70% of their mean size), and too low in 16. Against seven measured activation energies of eliminations from silanes, halodisilanes and germanes in the gas, r²SCAN+rVV10 with zero-point terms was off by 0.18 eV on average (8%), and missed our mark on the changes between like reactions (0.28 eV off, or about 100% of their mean size). On those molecules ωB97M-V (7%) and CCSD(T) (5%) met our marks. The highest step of one atom's removal didn't predict the measured activation energies of eight whole etches of Si and SiO₂, and missed our mark. Three of those, all by halogens or their atoms, had a stage for which no path to a stable product was found, and the other five were off by 0.8 eV on average (about 80%). These checks, and any counts of repeated searches, are from calculations in our DFT code, another code. The quickest 26 of 28 steps that were searched afresh in both codes had the same sort of outcome, though in one a search found only a part of the path. Their r²SCAN+rVV10 barriers and other energies differed by a mean 0.018 eV (under 2%), and by at most 0.05 eV but for two reaction energies (0.13 and 0.28 eV), whose searches probably found different products. The other 2 weren't compared. RPBE has no dispersion term, so can put a state that dispersion binds, as it does a large adsorbed molecule, far too high. The methods' agreement is therefore also counted without it. A value “on a cluster” is a hybrid's on the slab, corrected to the named method on a cluster that is cut from it, and so isn't independent of that hybrid's."], "members": [{"member": "to *Si (a back bond)", "note": "Its own record lists a doubt.", "r²SCAN+rVV10": 1.03, "HSE06-D3(BJ)": 1.3, "rev-vdW-DF2": 1.04, "RPBE": 2.02, "ωB97M-V on a cluster": 1.42}, {"member": "to *SiH (a dimer bond)", "note": "Its own record lists a doubt. Its saddle is very loose, or another motion's.", "r²SCAN+rVV10": 0.56, "HSE06-D3(BJ)": 0.67, "rev-vdW-DF2": 0.56, "RPBE": 1.45, "ωB97M-V on a cluster": 0.72}], "agreement": {"margin": 0.03, "all methods but RPBE and ωB97M-V on a cluster": {"on_each_member's_sign": {"agree": 2, "disagree": 0}, "on_each_pair's_order": {"agree": 1, "disagree": 0}}, "all methods": {"on_each_member's_sign": {"agree": 2, "disagree": 0}, "on_each_pair's_order": {"agree": 1, "disagree": 0}}, "HSE06-D3(BJ) against r²SCAN+rVV10": {"on_each_member's_sign": {"agree": 2, "disagree": 0}, "on_each_pair's_order": {"agree": 1, "disagree": 0}, "mean_difference": 0.19, "mean_absolute_difference_as_percent_of_the_mean_size": 23.9, "mean_absolute_difference_in_changes_between_members_as_percent_of_their_mean_size": 34.0}, "rev-vdW-DF2 against r²SCAN+rVV10": {"on_each_member's_sign": {"agree": 2, "disagree": 0}, "on_each_pair's_order": {"agree": 1, "disagree": 0}, "mean_difference": 0.005, "mean_absolute_difference_as_percent_of_the_mean_size": 0.6, "mean_absolute_difference_in_changes_between_members_as_percent_of_their_mean_size": 2.1}, "RPBE against r²SCAN+rVV10": {"on_each_member's_sign": {"agree": 2, "disagree": 0}, "on_each_pair's_order": {"agree": 1, "disagree": 0}, "mean_difference": 0.94, "mean_absolute_difference_as_percent_of_the_mean_size": 118.2, "mean_absolute_difference_in_changes_between_members_as_percent_of_their_mean_size": 21.3}, "ωB97M-V on a cluster against r²SCAN+rVV10": {"on_each_member's_sign": {"agree": 2, "disagree": 0}, "on_each_pair's_order": {"agree": 1, "disagree": 0}, "mean_difference": 0.275, "mean_absolute_difference_as_percent_of_the_mean_size": 34.6, "mean_absolute_difference_in_changes_between_members_as_percent_of_their_mean_size": 48.9}}}, {"quantity": "the adsorption energy, in eV", "methods_and_checks": ["Plane-wave PAW DFT on slabs in VASP 6.6.1, with no zero-point terms. A learned potential proposed the structures, r²SCAN+rVV10 converged them, and any other method is a single point on those. Where 17 saddles from the same search were set against experiments, mostly for small molecules on silicon and metals, r²SCAN+rVV10's energy from the gas was off by 0.38 eV on average (70% of their mean size), and too low in 16. Against seven measured activation energies of eliminations from silanes, halodisilanes and germanes in the gas, r²SCAN+rVV10 with zero-point terms was off by 0.18 eV on average (8%), and missed our mark on the changes between like reactions (0.28 eV off, or about 100% of their mean size). On those molecules ωB97M-V (7%) and CCSD(T) (5%) met our marks. The highest step of one atom's removal didn't predict the measured activation energies of eight whole etches of Si and SiO₂, and missed our mark. Three of those, all by halogens or their atoms, had a stage for which no path to a stable product was found, and the other five were off by 0.8 eV on average (about 80%). These checks, and any counts of repeated searches, are from calculations in our DFT code, another code. The quickest 26 of 28 steps that were searched afresh in both codes had the same sort of outcome, though in one a search found only a part of the path. Their r²SCAN+rVV10 barriers and other energies differed by a mean 0.018 eV (under 2%), and by at most 0.05 eV but for two reaction energies (0.13 and 0.28 eV), whose searches probably found different products. The other 2 weren't compared. RPBE has no dispersion term, so can put a state that dispersion binds, as it does a large adsorbed molecule, far too high. The methods' agreement is therefore also counted without it. A value “on a cluster” is a hybrid's on the slab, corrected to the named method on a cluster that is cut from it, and so isn't independent of that hybrid's."], "members": [{"member": "to *Si (a back bond)", "note": "Its own record lists a doubt.", "r²SCAN+rVV10": -1.03, "HSE06-D3(BJ)": -0.9, "rev-vdW-DF2": -0.9, "RPBE": -0.07, "ωB97M-V on a cluster": -0.92}, {"member": "to *SiH (a dimer bond)", "note": "Its own record lists a doubt.", "r²SCAN+rVV10": -1.03, "HSE06-D3(BJ)": -0.9, "rev-vdW-DF2": -0.9, "RPBE": -0.08, "ωB97M-V on a cluster": -0.91}], "agreement": {"margin": 0.03, "all methods but RPBE and ωB97M-V on a cluster": {"on_each_member's_sign": {"agree": 2, "disagree": 0}, "on_each_pair's_order": {"agree": 0, "disagree": 0, "too_close_to_tell": 1}}, "all methods": {"on_each_member's_sign": {"agree": 2, "disagree": 0}, "on_each_pair's_order": {"agree": 0, "disagree": 0, "too_close_to_tell": 1}}, "HSE06-D3(BJ) against r²SCAN+rVV10": {"on_each_member's_sign": {"agree": 2, "disagree": 0}, "on_each_pair's_order": {"agree": 0, "disagree": 0, "too_close_to_tell": 1}, "mean_difference": 0.13, "mean_absolute_difference_as_percent_of_the_mean_size": 12.6, "mean_absolute_difference_in_changes_between_members_as_percent_of_their_mean_size": null}, "rev-vdW-DF2 against r²SCAN+rVV10": {"on_each_member's_sign": {"agree": 2, "disagree": 0}, "on_each_pair's_order": {"agree": 0, "disagree": 0, "too_close_to_tell": 1}, "mean_difference": 0.13, "mean_absolute_difference_as_percent_of_the_mean_size": 12.6, "mean_absolute_difference_in_changes_between_members_as_percent_of_their_mean_size": null}, "RPBE against r²SCAN+rVV10": {"on_each_member's_sign": {"agree": 2, "disagree": 0}, "on_each_pair's_order": {"agree": 0, "disagree": 0, "too_close_to_tell": 1}, "mean_difference": 0.955, "mean_absolute_difference_as_percent_of_the_mean_size": 92.7, "mean_absolute_difference_in_changes_between_members_as_percent_of_their_mean_size": null}, "ωB97M-V on a cluster against r²SCAN+rVV10": {"on_each_member's_sign": {"agree": 2, "disagree": 0}, "on_each_pair's_order": {"agree": 0, "disagree": 0, "too_close_to_tell": 1}, "mean_difference": 0.115, "mean_absolute_difference_as_percent_of_the_mean_size": 11.2, "mean_absolute_difference_in_changes_between_members_as_percent_of_their_mean_size": null}}}, {"quantity": "the reaction energy, in eV", "methods_and_checks": ["Plane-wave PAW DFT on slabs in VASP 6.6.1, with no zero-point terms. A learned potential proposed the structures, r²SCAN+rVV10 converged them, and any other method is a single point on those. Where 17 saddles from the same search were set against experiments, mostly for small molecules on silicon and metals, r²SCAN+rVV10's energy from the gas was off by 0.38 eV on average (70% of their mean size), and too low in 16. Against seven measured activation energies of eliminations from silanes, halodisilanes and germanes in the gas, r²SCAN+rVV10 with zero-point terms was off by 0.18 eV on average (8%), and missed our mark on the changes between like reactions (0.28 eV off, or about 100% of their mean size). On those molecules ωB97M-V (7%) and CCSD(T) (5%) met our marks. The highest step of one atom's removal didn't predict the measured activation energies of eight whole etches of Si and SiO₂, and missed our mark. Three of those, all by halogens or their atoms, had a stage for which no path to a stable product was found, and the other five were off by 0.8 eV on average (about 80%). These checks, and any counts of repeated searches, are from calculations in our DFT code, another code. The quickest 26 of 28 steps that were searched afresh in both codes had the same sort of outcome, though in one a search found only a part of the path. Their r²SCAN+rVV10 barriers and other energies differed by a mean 0.018 eV (under 2%), and by at most 0.05 eV but for two reaction energies (0.13 and 0.28 eV), whose searches probably found different products. The other 2 weren't compared. RPBE has no dispersion term, so can put a state that dispersion binds, as it does a large adsorbed molecule, far too high. The methods' agreement is therefore also counted without it. A value “on a cluster” is a hybrid's on the slab, corrected to the named method on a cluster that is cut from it, and so isn't independent of that hybrid's."], "members": [{"member": "to *Si (a back bond)", "note": "Its own record lists a doubt.", "r²SCAN+rVV10": 0.27, "HSE06-D3(BJ)": 0.45, "rev-vdW-DF2": 0.32, "RPBE": 0.75, "ωB97M-V on a cluster": 0.31}, {"member": "to *SiH (a dimer bond)", "note": "Its own record lists a doubt.", "r²SCAN+rVV10": -0.36, "HSE06-D3(BJ)": -0.22, "rev-vdW-DF2": -0.26, "RPBE": 0.27, "ωB97M-V on a cluster": -0.38}], "agreement": {"margin": 0.03, "all methods but RPBE and ωB97M-V on a cluster": {"on_each_member's_sign": {"agree": 2, "disagree": 0}, "on_each_pair's_order": {"agree": 1, "disagree": 0}}, "all methods": {"on_each_member's_sign": {"agree": 1, "disagree": 1}, "on_each_pair's_order": {"agree": 1, "disagree": 0}}, "HSE06-D3(BJ) against r²SCAN+rVV10": {"on_each_member's_sign": {"agree": 2, "disagree": 0}, "on_each_pair's_order": {"agree": 1, "disagree": 0}, "mean_difference": 0.16, "mean_absolute_difference_as_percent_of_the_mean_size": 50.8, "mean_absolute_difference_in_changes_between_members_as_percent_of_their_mean_size": 6.3}, "rev-vdW-DF2 against r²SCAN+rVV10": {"on_each_member's_sign": {"agree": 2, "disagree": 0}, "on_each_pair's_order": {"agree": 1, "disagree": 0}, "mean_difference": 0.075, "mean_absolute_difference_as_percent_of_the_mean_size": 23.8, "mean_absolute_difference_in_changes_between_members_as_percent_of_their_mean_size": 7.9}, "RPBE against r²SCAN+rVV10": {"on_each_member's_sign": {"agree": 1, "disagree": 1}, "on_each_pair's_order": {"agree": 1, "disagree": 0}, "mean_difference": 0.555, "mean_absolute_difference_as_percent_of_the_mean_size": 176.2, "mean_absolute_difference_in_changes_between_members_as_percent_of_their_mean_size": 23.8}, "ωB97M-V on a cluster against r²SCAN+rVV10": {"on_each_member's_sign": {"agree": 2, "disagree": 0}, "on_each_pair's_order": {"agree": 1, "disagree": 0}, "mean_difference": 0.01, "mean_absolute_difference_as_percent_of_the_mean_size": 9.5, "mean_absolute_difference_in_changes_between_members_as_percent_of_their_mean_size": 9.5}}}]}